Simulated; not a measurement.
{"formula": "Li4FeRhO6", "space_group": "C2", "property": "band gap", "method": {"name": "HSE06, without phonons or spin–orbit coupling", "program": "dft", "known_error": "In our tests on 44 magnetic insulators of 3d metals, HSE06 missed the measured gap, mostly an edge of absorption, by 0.7 eV on average, and was usually too wide."}, "notes": ["The least direct gap is taken within one spin.", "HSE06's band edges were sought on its k-mesh, at points where the ground state's bands lie at or near their edges, and where its own levels pointed to a narrower gap. So a place that symmetry doesn't fix is usually taken from those bands, and is only rough.", "An atomic sphere holds only a third to three quarters of a 4d or 5d ion's spin.", "Coordinates of k are in the reciprocal axes of the conventional cell.", "The remaining notes are on the crystal's structure and ground state.", "r²SCAN+U can choose the wrong magnetic order, or give one to a crystal that really has none."], "caution": "Some of these results are doubtful; see the notes after them.", "values": {"band_gap_eV": 0.69, "gap_type": "indirect", "valence_top_at": "near k = (0.31, 0.9, 0.14)", "conduction_bottom_at": "Γ", "least_direct_gap_eV": 0.78, "least_direct_gap_at": "near k = (0.27, 0.79, 0.18)", "sizes_of_the_largest_moments_within_atomic_spheres_μB": {"Fe": 3.89, "Rh": 0.91}}, "structure": {"cell": {"a": 5.061, "b": 8.757, "c": 5.037, "beta": 109.72}, "sites": [["Li", "2a", 0, 0, 0], ["Li", "2a", 0, 0.3226, 0], ["Li", "2a", 0, 0.6598, 0], ["Li", "2b", 0, 0.1613, 0.5], ["Fe", "2b", 0, 0.828, 0.5], ["Rh", "2b", 0, 0.4943, 0.5], ["O", "4c", 0.2285, 0.661, 0.734], ["O", "4c", 0.2484, 0.8362, 0.2693], ["O", "4c", 0.2471, 0.4868, 0.2691]], "relaxed_in": "r²SCAN+U (U = 2.5 eV on Fe)", "starting_structure": "a calculated one from the Open Quantum Materials Database"}, "ground_state": {"method": "r²SCAN+U", "program": "dft", "energy_above_hull_meV_per_atom": 5, "band_gap_eV": 0.0, "magnetic_order": "ferrimagnetic"}, "notes_on_the_results": {"notes": ["Both edges belong to the majority spin.", "HSE06 can hold up moments and open a false gap in a compound of a 4d or 5d metal that is really a metal, as many ruthenates and molybdates are.", "The structure was relaxed as a metal's, since r²SCAN+U leaves it no gap.", "The remaining notes are on the crystal's structure and ground state.", "The crystal comes out as a metal with its U, which suits insulators: a U favours moments, and an order of charges or orbitals that would open a gap can be missed.", "The ground state leaves out spin–orbit coupling, which is strong on Rh, and can change or remove the moments, and with them the order and any gap."]}, "run_times": {"this_property": ["HSE06 single point with band energies, 4 runs (12 atoms, 135 k-points, spin-polarised): from 60 s (bands at 14 k-points) to 2.1 min (bands at 16 k-points) on 16 vCPUs (Intel Xeon), summing to 6.7 min.", "PBEsol+U single point, 7 runs (12 atoms, 3×3×3 k-mesh, spin-polarised): 6 to 13 s each on 4 vCPUs (Intel Xeon), summing to 70 s.", "PBEsol+U search for the lowest filling of the orbitals (12 atoms, 3×3×3 k-mesh, spin-polarised, light settings): 31 s on 4 vCPUs (Intel Xeon).", "Together these used 1.9 vCPU-hours."]}}